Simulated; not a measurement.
{"formula": "Cs2LiMnCl6", "space_group": "C2/m", "property": "magnetic ground state among collinear orders", "method": {"name": "r²SCAN+U+rVV10 (U = 1.7 eV on Mn)", "program": "dft", "known_error": "On oxides and halides with a U in our tests, it told rightly whether a magnet has a net moment or is an antiferromagnet in 158 of 184, missed measured ordered moments by 0.3 μB on average, and gave an order to 10 of 11 that really have none. Its competing phases and elements may have used any of our builds. Put on one zero, their energies agreed within 0.13 meV per atom in nine of ten, but about one magnetic run in fifty ended in another state."}, "notes": ["The moments are spins alone, and a site's is that within a sphere whose radius is about 0.4 of its atom's shortest bond.", "A label such as Cl1 counts that element's sites, in the structure's order.", "In our tests on five chlorides and bromides, the gap in r²SCAN with a U was up to 1.5 eV too narrow."], "caution": "Some of these results are doubtful; see the notes after them.", "structure": {"cell": {"a": 12.533, "b": 7.021, "c": 6.028, "beta": 90.69}, "sites": [["Cs", "4i", 0.3278, 0, 0.753], ["Li", "2a", 0, 0, 0], ["Mn", "2c", 0, 0, 0.5], ["Cl", "4i", 0.1634, 0, 0.2457], ["Cl", "8j", 0.075, 0.2341, 0.726]], "relaxed_in": "r²SCAN+U+rVV10 (U = 1.7 eV on Mn)", "starting_structure": "a guess, made by putting other elements into another crystal's structure, and relaxing or resizing it with learned potentials"}, "values": {"magnetic_order": "ferromagnetic", "kind_of_order_is_decided_in_this_method": false, "net_moment_μB_per_formula_unit": 4.0, "magnetisation_T": 0.18, "site_moments_μB": {"Mn": 3.77, "Cl1": 0.05, "Cl2": -0.04}, "list_of_orders": [{"order": "spins opposed in all of the Mn–Mn pairs at 6.03 Å, none at 7.02 Å and none at 7.18 Å", "energy_meV_per_magnetic_atom": -0.3}, {"order": "spins opposed in half of the Mn–Mn pairs at 6.03 Å, none at 7.02 Å and none at 7.18 Å", "energy_meV_per_magnetic_atom": -0.2}, {"order": "parallel spins", "energy_meV_per_magnetic_atom": 0}, {"order": "spins opposed in all of the Mn–Mn pairs at 6.03 Å, all at 7.02 Å and half at 7.18 Å", "energy_meV_per_magnetic_atom": 1.7}]}, "ground_state": {"method": "r²SCAN+U+rVV10", "program": "dft", "energy_above_hull_meV_per_atom": 0}, "notes_on_the_results": {"notes": ["By their coarse meshes of k-points, the list's energies can be several meV off.", "The magnetic order is undecided, since the lowest states are too close to rank with confidence. One of them has opposed spins and no net moment, and the values are for another.", "No state is clearly lower than this one, of those found from eight collinear starts. The list's distances and energies, per Mn, are from rougher runs with fewer k-points, on the structure relaxed from parallel spins. With the full k-points, and relaxed only where that promised a gain, the best other state lies 0.3 meV per Mn lower. That is so slight that parallel spins are shown by convention. In the rougher runs, an opposed order at +1.7 meV per Mn has a gap in r²SCAN+U+rVV10 that is 0.20 eV wider than parallel spins'. The list leaves out further states, from +2.0 up.", "The electrons with a U may settle in several states, and this is the lowest that a search found in this cell."]}}